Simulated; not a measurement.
{"formula": "Sc2NbRh5", "space_group": "Pbam", "property": "relaxed structure and formation energy", "method": {"name": "r²SCAN", "program": "dft", "known_error": "On alloys and other crystals with few anions or none in our tests, it missed measured formation enthalpies by 0.05 eV per atom and volumes by 1.5% on average. Its competing phases and elements may have used any of our builds. Put on one zero, their energies agreed within 0.13 meV per atom in nine of ten, but about one magnetic run in fifty ended in another state."}, "notes": ["A learned potential took the relaxation's first steps, and DFT finished it. No distortion of lower symmetry was looked for, except any that an order of spins or orbitals brings, so the crystal may be unstable against one.", "The hull is built from a list of measured and predicted phases of these elements, in the same method. Most of those were relaxed by a learned potential and then loosely by DFT, which in a few left the potential's cell as it was.", "In our tests the cohesive energies of 22 transition metals missed by 0.4 eV per atom on average, and a compound carries its elements' errors in proportion.", "The states at the Fermi level are averaged over about 0.1 eV.", "A label such as Rh1 counts that element's sites, in the structure's order.", "The formation energy is relative to hcp Sc (ferromagnetic in r²SCAN, unlike the real metal; the moments lower that metal by about 40 meV per Sc atom), bcc Nb and fcc Rh.", "Our list of phases has no other structure of this formula, so none was compared."], "structure": {"cell": {"a": 5.523, "b": 10.578, "c": 4.273}, "sites": [["Sc", "4g", 0.1502, 0.3558, 0], ["Nb", "2b", 0, 0, 0.5], ["Rh", "2d", 0, 0.5, 0.5], ["Rh", "4g", 0.1737, 0.1047, 0], ["Rh", "4h", 0.1088, 0.7638, 0.5]], "relaxed_in": "r²SCAN", "before_relaxation": {"source": "a calculated one from the Alexandria database", "space_group": "Pbam", "cell": {"a": 5.567, "b": 10.672, "c": 4.305}, "sites": [["Sc", "4g", 0.1514, 0.3564, 0], ["Nb", "2b", 0, 0, 0.5], ["Rh", "2d", 0, 0.5, 0.5], ["Rh", "4g", 0.1738, 0.1056, 0], ["Rh", "4h", 0.1086, 0.7629, 0.5]]}}, "values": {"formation_energy_eV_per_atom": -0.758, "energy_above_hull_meV_per_atom": 70, "cohesive_energy_eV_per_atom": 5.97, "band_gap_eV": 0.0, "states_at_fermi_level_per_eV_per_atom": 0.53, "unenhanced_sommerfeld_coefficient_mJ_per_K2_per_mol_of_atoms": 1.26, "density_g_per_cm3": 9.28, "volume_Å3_per_atom": 15.6, "magnetic_order": "none", "dimensions_of_bonding": 3, "is_polar": false, "nearest_neighbours_Å": {"Nb–Rh": 2.57, "Sc–Rh": 2.66}, "neighbours": {"Sc": "10 Rh at 2.66 to 2.92 Å, 2 Nb at 3.26 Å and 3 Sc (1 at 3.47 and 2 at 3.56 Å)", "Nb": "8 Rh (2 at 2.57, 4 at 2.59 and 2 at 2.76 Å) and 4 Sc at 3.26 Å", "Rh1": "4 Sc at 2.75 Å, 2 Nb at 2.76 Å and 6 Rh (2 at 2.85 and 4 at 3.01 Å)", "Rh2": "2 Nb at 2.59 Å, 4 Sc (2 at 2.66, 1 at 2.81 and 1 at 2.92 Å) and 7 Rh at 2.93 to 3.01 Å", "Rh3": "1 Nb at 2.57 Å, 4 Sc (2 at 2.70 and 2 at 2.87 Å) and 7 Rh at 2.78 to 2.99 Å"}, "lowest_mixture_of_other_formulas": [{"formula": "NbRh3", "space_group": "P6_3/mmc", "share_of_atoms": 0.5, "formation_energy_eV_per_atom": -0.582, "structure_is_from": "the Materials Project"}, {"formula": "ScRh", "space_group": "Pm-3m", "share_of_atoms": 0.5, "formation_energy_eV_per_atom": -1.075, "structure_is_from": "the Materials Project"}], "energy_above_that_mixture_meV_per_atom": 70}, "notes_on_the_results": {"notes": ["No lower state came from starting with parallel or opposed spins."]}, "run_times": {"relaxation_and_ground_state": ["The learned potential PET-MAD, first guess at the structure, which DFT may not use (16 atoms): 14 s on 4 vCPUs (AMD EPYC).", "r²SCAN single point, 3 runs (16 atoms): from 14 s (144 k-points, light settings) to 33 s (40 k-points, spin-polarised) on 4 vCPUs (Intel Xeon), summing to 63 s.", "r²SCAN single point, 10 runs: from 14 s (16 atoms, 140 k-points, spin-polarised, light settings) to 48 s (32 atoms, 72 k-points, spin-polarised, light settings) on 16 vCPUs (Intel Xeon), summing to 4.1 min.", "r²SCAN relaxation (16 atoms, 168 k-points, 6 steps): 24 s on 16 vCPUs (Intel Xeon).", "r²SCAN single point with band energies (16 atoms, 180 k-points, bands at 186 k-points): 30 s on 16 vCPUs (Intel Xeon).", "Together these used 85 vCPU-minutes."]}}